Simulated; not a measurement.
{"formula": "Ti2RhCu3", "space_group": "Fddd", "property": "relaxed structure and formation energy", "method": {"name": "r²SCAN", "program": "dft", "known_error": "On alloys and other crystals with few anions or none in our tests, it missed measured formation enthalpies by 0.05 eV per atom and volumes by 1.5% on average. Its competing phases and elements may have used any of our builds. Put on one zero, their energies agreed within 0.13 meV per atom in nine of ten, but about one magnetic run in fifty ended in another state."}, "notes": ["A learned potential took the relaxation's first steps, and DFT finished it. No distortion of lower symmetry was looked for, except any that an order of spins or orbitals brings, so the crystal may be unstable against one.", "The hull is built from a list of measured and predicted phases of these elements, in the same method. Most of those were relaxed by a learned potential and then loosely by DFT, which in a few left the potential's cell as it was.", "In our tests the cohesive energies of 22 transition metals missed by 0.4 eV per atom on average, and a compound carries its elements' errors in proportion.", "The states at the Fermi level are averaged over about 0.1 eV.", "A label such as Cu1 counts that element's sites, in the structure's order.", "The formation energy is relative to ω-Ti (lower in r²SCAN than its usual form), fcc Rh and fcc Cu.", "Our list of phases has no other structure of this formula, so none was compared."], "caution": "Some of these results are doubtful; see the notes after them.", "values": {"formation_energy_eV_per_atom": -0.264, "energy_above_hull_meV_per_atom": 80, "cohesive_energy_eV_per_atom": 4.68, "band_gap_eV": 0.0, "states_at_fermi_level_per_eV_per_atom": 0.69, "unenhanced_sommerfeld_coefficient_mJ_per_K2_per_mol_of_atoms": 1.63, "density_g_per_cm3": 8.0, "volume_Å3_per_atom": 13.46, "magnetic_order": "ferromagnetic", "kind_of_order_is_decided_in_this_method": false, "net_moment_μB_per_formula_unit": 0.85, "dimensions_of_bonding": 3, "is_polar": false, "nearest_neighbours_Å": {"Cu–Cu": 2.54, "Ti–Rh": 2.59}, "neighbours": {"Ti": "3 Rh (2 at 2.59 and 1 at 2.83 Å), 7 Cu at 2.59 to 2.70 Å and 2 Ti at 2.86 Å [cuboctahedron]", "Rh": "6 Ti (4 at 2.59 and 2 at 2.83 Å) and 6 Cu (2 at 2.67 and 4 at 2.74 Å) [cuboctahedron]", "Cu1": "6 Cu (2 at 2.54 and 4 at 2.74 Å), 4 Ti at 2.59 Å and 2 Rh at 2.67 Å [cuboctahedron]", "Cu2": "5 Cu (1 at 2.54, 2 at 2.56 and 2 at 2.74 Å), 5 Ti (1 at 2.61, 2 at 2.68 and 2 at 2.70 Å) and 2 Rh at 2.74 Å [cuboctahedron]"}, "lowest_mixture_of_other_formulas": [{"formula": "TiCu4", "space_group": "Pnma", "share_of_atoms": 0.625, "formation_energy_eV_per_atom": -0.091, "structure_is_from": "the Materials Project"}, {"formula": "TiRh", "space_group": "Cmcm", "share_of_atoms": 0.25, "formation_energy_eV_per_atom": -0.814, "structure_is_by_analogy": true}, {"formula": "Ti2Rh", "space_group": "I4/mmm", "share_of_atoms": 0.125, "formation_energy_eV_per_atom": -0.667, "structure_is_from": "the Materials Project"}], "energy_above_that_mixture_meV_per_atom": 80}, "structure": {"origin_choice": 2, "cell": {"a": 5.333, "b": 7.599, "c": 15.945}, "sites": [["Ti", "16g", 0.125, 0.125, 0.3023], ["Rh", "8a", 0.125, 0.125, 0.125], ["Cu", "8b", 0.125, 0.125, 0.625], ["Cu", "16g", 0.125, 0.125, 0.4659]], "relaxed_in": "r²SCAN", "before_relaxation": {"source": "a calculated one from the Alexandria database", "space_group": "Fddd", "origin_choice": 2, "cell": {"a": 5.388, "b": 7.619, "c": 16.153}, "sites": [["Ti", "16g", 0.125, 0.125, 0.3021], ["Rh", "8a", 0.125, 0.125, 0.125], ["Cu", "8b", 0.125, 0.125, 0.625], ["Cu", "16g", 0.125, 0.125, 0.4653]]}}, "notes_on_the_results": {"notes": ["The magnetic order is undecided, since the lowest states are too close to rank with confidence. DFT often gives a metal weak moments that the real one lacks, so this one's may not be real."]}, "run_times": {"relaxation_and_ground_state": ["The learned potential PET-MAD, first guess at the structure, which DFT may not use (12 atoms): 20 s on 4 vCPUs (Intel Xeon).", "r²SCAN single point, 3 runs (12 atoms): from 20 s (48 k-points, spin-polarised) to 32 s (240 k-points, spin-polarised, light settings) on 4 vCPUs, summing to 74 s.", "r²SCAN single point, 8 runs (spin-polarised): from 8 s (12 atoms, 240 k-points, light settings) to 86 s (24 atoms, 384 k-points) on 16 vCPUs, summing to 4.4 min.", "r²SCAN relaxation (12 atoms, 256 k-points, spin-polarised, 5 steps): 16 s on 16 vCPUs (AMD EPYC).", "r²SCAN single point, 2 runs (12 atoms, 240 k-points, spin-polarised, light settings): 3.9 min each on 4 vCPUs (Intel Xeon).", "r²SCAN single point, 4 runs (24 atoms, 120 k-points, spin-polarised, light settings): 40 to 69 s each on 16 vCPUs, summing to 3.9 min.", "r²SCAN single point with band energies (12 atoms, 768 k-points, bands at 229 k-points, spin-polarised): 67 s on 16 vCPUs (Intel Xeon).", "Together these used 3.2 vCPU-hours."]}}